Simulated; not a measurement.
{"formula": "WS2", "space_group": "P6_3/mmc", "property": "orbital make-up of the electronic states", "method": {"name": "r²SCAN+rVV10, with Löwdin's projections of the states", "program": "our DFT code", "known_error": "In our tests on 61 crystals, our DFT code and VASP agreed within 0.05 eV on a centre and 1 point on a share nine times in ten, but another choice of orbitals often changes a share by 10 to 60% of itself, and typically moves a centre by 0.1 eV, or by 0.3 for an early metal's d and 0.7 for a metal's p."}, "notes": ["Our DFT code projects the states on free atoms' orbitals, made orthogonal by Löwdin's method, and our own script averages over energy, so counts and shares are approximate.", "A shell's centre is the mean energy of the middle 80% of its filled states, over all its element's atoms, and its marks are the means around their 10% and 90% points. Its count includes its share of the bonds, so a formally empty shell has one too.", "Energies are from the valence-band top, and states are counted down to −17 eV. A shell may have gaps between its marks, so its centre is a mean and needn't be a level. Weight in a distant band can pull a mark far out, and the centre too.", "The shares of the highest filled and the lowest empty state are means over any states that are degenerate with them. Those within 0.3 eV can differ, since a flatter band nearby can outweigh that state.", "The rest of the states lies in shells that aren't named, such as most elements' outer s, or in no orbital, as between the atoms. Most metals' empty p shells aren't projected on, so their neighbours' counts and shares take in part of that weight.", "These states are calculated without spin–orbit coupling, which would split W 5d.", "The remaining notes are on the crystal's structure and ground state.", "The gap in r²SCAN+rVV10 is typically 20 to 30% too narrow, by our tests."], "values": {"filled_shells": {"W 5d": {"electrons_per_atom": 4.9, "centre_eV": -3.99, "lower_mark_eV": null, "upper_mark_eV": -1.3}, "S 3p": {"electrons_per_atom": 4.3, "centre_eV": -4.24, "lower_mark_eV": -6.8, "upper_mark_eV": -2.0}}, "shares_within_0.3_eV_of_the_valence_band_top_percent": {"W 5d": 59, "S 3p": 34, "the rest": 7}, "shares_within_0.3_eV_of_the_conduction_band_bottom_percent": {"W 5d": 59, "S 3p": 32, "the rest": 9}, "shares_of_the_highest_filled_state_percent": {"W 5d": 60, "S 3p": 32, "the rest": 7}, "shares_of_the_lowest_empty_state_percent": {"W 5d": 53, "S 3p": 38, "the rest": 9}}, "structure": {"cell": {"a": 3.17, "c": 12.492}, "sites": [["W", "2c", "1/3", "2/3", 0.25], ["S", "4f", "1/3", "2/3", 0.6249]], "relaxed_in": "r²SCAN+rVV10", "starting_structure": "a measured one from the Crystallography Open Database"}, "ground_state": {"method": "r²SCAN+rVV10", "program": "our DFT code", "energy_above_hull_meV_per_atom": 0, "magnetic_order": "none"}, "notes_on_the_results": {"notes": ["Part of W 5d lies far down, among the s bands, which pull its lower mark down to −9.7 eV, so that isn't given as a value."]}, "run_times": {"this_property": ["Our DFT code, r²SCAN+rVV10 single point with density of states (6 atoms, 243 k-points, 2,000-point k-mesh for the density of states): 5 s on 16 vCPUs (Intel Xeon)."]}}